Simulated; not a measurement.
{"formula": "Nd(OH)3", "space_group": "P6_3/m", "property": "electric field gradients and quadrupole couplings", "method": {"name": "r²SCAN", "program": "our DFT code", "known_error": "In our tests on 74 crystals, 83 quadrupole couplings of various elements lay typically 10% from the measured ones, and within 25% four times in five, though small ones can be far off."}, "notes": ["The gradients are for atoms at rest. Vzz is the tensor's principal value of largest size. A coupling is the size of eQVzz/h, for the isotope's tabulated quadrupole moment Q (Stone, IAEA, INDC(NDS)-0833, 2021).", "Our tests had no ²H. Where water or a CH₃, NH₃ or NH₄ group turns, a measured coupling is an average, and can be far smaller.", "Any hyperfine field from the 4f moments of Nd is left out.", "The remaining notes are on the crystal's structure and ground state.", "Nd is calculated as trivalent, with its 4f electrons held in the core, so their moment and levels are left out. Its PAW file is pslibrary's, regenerated with an added f projector that was set by agreement with VASP.", "The gap in r²SCAN is usually too narrow, but the 4f levels that are left out, above all Pr's and Tb's, can really lie inside a wide gap, and make the real one narrower still."], "caution": "The crystal's structure or ground state is in some doubt; see the notes after the results.", "values": {"sites": {"Nd": {"Vzz_1e21_V_per_m2": null}, "O": {"Vzz_1e21_V_per_m2": 13.0, "asymmetry": 0.05, "Vzz_axis": "at right angles to c (towards a neighbouring H)", "isotope": "17O", "quadrupole_coupling_size_MHz": 8.06, "highest_NQR_line_MHz": 2.42}, "H": {"Vzz_1e21_V_per_m2": 4.56, "asymmetry": 0.01, "isotope": "2H", "quadrupole_coupling_size_MHz": 0.315, "highest_NQR_line_MHz": 0.237}}}, "structure": {"cell": {"a": 6.446, "c": 3.727}, "sites": [["Nd", "2c", "1/3", "2/3", 0.25], ["O", "6h", 0.3926, 0.082, 0.25], ["H", "6h", 0.2752, 0.1326, 0.25]], "relaxed_in": "r²SCAN", "starting_structure": "a calculated one from the Materials Project"}, "ground_state": {"method": "r²SCAN", "program": "our DFT code", "energy_above_hull_meV_per_atom": 0, "magnetic_order_without_4f_moments": "none"}, "notes_on_the_results": {"notes": ["In 10²¹ V/m², Vzz comes out as −5.68 (asymmetry 0.00) at Nd. That isn't given as a value, since the 4f electrons are frozen as a round shell, which leaves out their own gradient.", "Among the atoms of O, Vzz lies along 3 different directions.", "By Löwdin's projections, O's p orbital along the axis of Vzz holds 1.47 electrons, and the two across it 1.79 each on average. These counts move charge from anions to cations, so they compare only between sites with like neighbours, and to about 0.03 electron. In our tests such counts followed large changes of a gradient, but not always those of about 10%.", "The remaining notes are on the crystal's structure and ground state.", "Learned potentials relaxed some other structures of this formula and put them higher, and DFT didn't calculate them, so one may still be lower."]}, "run_times": {"this_property": ["Our DFT code, r²SCAN single point with electric field gradients (14 atoms, 360 k-points): 9 s on 4 vCPUs (AMD EPYC).", "Our DFT code, r²SCAN single point (14 atoms, 360 k-points): 10 s on 4 vCPUs (AMD EPYC).", "Together these used 76 vCPU-seconds."]}}